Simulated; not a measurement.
{"series": "Capture at the (-1/-2) level of In_Si in silicon, alone and with a neighbouring defect", "what_changes": "the neighbour", "about": "These values are gathered from the members' own records, and the series may have further members that aren't given here. A pair of members is compared in the methods that have both. The methods disagree on it if two put it in opposite orders, each by more than any stated margin, and it's otherwise too close to tell if one is within that margin. Signs are counted likewise. A percentage is null where the mean size is within the margin. Agreement between methods doesn't show that they're right.", "quantities": [{"quantity": "the level above the valence band, in eV", "methods_and_checks": ["DFT, in supercells of 120 to 224 sites, with the screened hybrid HSE06, r²SCAN with 1/ε∞ of exact exchange (DD-r²SCAN), the middle-range hybrid HISS and plain r²SCAN. Each has its own band edges and its own curves, along the line between the two charges' minima. A small v is a vacancy. HSE06's levels passed their lab check, missing 55 measured ones, mostly in Si, Ge and GaN, by 0.13 eV on average (10% of the gap), while HISS's and r²SCAN's failed it. HSE06's differences within a host missed by 0.14 eV, nearly their own mean size, its only three in oxides were about 0.4 eV too shallow, and no gate oxide or silicon nitride was checked."], "members": [{"member": "In_Si–v_Si", "note": "Its own record has further notes. In In_Si–v_Si(-1), In has left its site. In In_Si–v_Si(-2), In has left its site. It's outside the gap in r²SCAN.", "HSE06": 1.12, "DD-r²SCAN": 1.12, "HISS": 1.36, "r²SCAN": 0.89}, {"member": "B_Si–In_Si", "note": "Its own record has further notes.", "HSE06": 0.62, "DD-r²SCAN": 0.64, "HISS": 0.82, "r²SCAN": 0.46}, {"member": "Ga_Si–In_Si", "note": "Its own record has further notes. It's outside the gap in r²SCAN.", "HSE06": 1.1, "DD-r²SCAN": 1.08, "HISS": 1.3, "r²SCAN": 0.87}, {"member": "Au_Si–In_Si", "note": "It's outside the gap in r²SCAN.", "HSE06": 1.09, "DD-r²SCAN": 1.09, "HISS": 1.28, "r²SCAN": 0.9}], "agreement": {"margin": 0.03, "all methods": {"on_each_member's_sign": {"agree": 4, "disagree": 0}, "on_each_pair's_order": {"agree": 3, "disagree": 0, "too_close_to_tell": 3}}, "DD-r²SCAN against HSE06": {"on_each_member's_sign": {"agree": 4, "disagree": 0}, "on_each_pair's_order": {"agree": 3, "disagree": 0, "too_close_to_tell": 3}, "mean_difference": 0.0, "mean_absolute_difference_as_percent_of_the_mean_size": 1.0, "mean_absolute_difference_in_changes_between_members_as_percent_of_their_mean_size": 7.9}, "HISS against HSE06": {"on_each_member's_sign": {"agree": 4, "disagree": 0}, "on_each_pair's_order": {"agree": 3, "disagree": 0, "too_close_to_tell": 3}, "mean_difference": 0.207, "mean_absolute_difference_as_percent_of_the_mean_size": 21.1, "mean_absolute_difference_in_changes_between_members_as_percent_of_their_mean_size": 9.9}, "r²SCAN against HSE06": {"on_each_member's_sign": {"agree": 4, "disagree": 0}, "on_each_pair's_order": {"agree": 3, "disagree": 0, "too_close_to_tell": 3}, "mean_difference": -0.203, "mean_absolute_difference_as_percent_of_the_mean_size": 20.6, "mean_absolute_difference_in_changes_between_members_as_percent_of_their_mean_size": 16.6}}}, {"quantity": "the mean of the two charges' relaxation energies, in eV", "methods_and_checks": ["DFT, in supercells of 120 to 224 sites, with the screened hybrid HSE06, r²SCAN with 1/ε∞ of exact exchange (DD-r²SCAN), the middle-range hybrid HISS and plain r²SCAN. Each has its own band edges and its own curves, along the line between the two charges' minima. A small v is a vacancy. These missed their lab check: 20 in HSE06, mostly in GaN, were too large by 0.17 eV on average (53% of their mean), as an offset and not a factor, though changes within a host were good to 28%."], "members": [{"member": "In_Si–v_Si", "note": "Its own record has further notes. In In_Si–v_Si(-1), In has left its site. In In_Si–v_Si(-2), In has left its site.", "HSE06": 0.04, "DD-r²SCAN": 0.04, "HISS": 0.07, "r²SCAN": 0.02}, {"member": "B_Si–In_Si", "note": "Its own record has further notes.", "HISS": 0.21, "r²SCAN": 0.1}, {"member": "Ga_Si–In_Si", "note": "Its own record has further notes.", "HSE06": 0.18, "DD-r²SCAN": 0.17, "HISS": 0.2}, {"member": "Au_Si–In_Si", "DD-r²SCAN": 0.12, "r²SCAN": 0.09}]}, {"quantity": "the classical barrier to capturing an electron, in eV, where the level is in the gap and the curves give one under 2.5", "methods_and_checks": ["DFT, in supercells of 120 to 224 sites, with the screened hybrid HSE06, r²SCAN with 1/ε∞ of exact exchange (DD-r²SCAN), the middle-range hybrid HISS and plain r²SCAN. Each has its own band edges and its own curves, along the line between the two charges' minima. A small v is a vacancy. These missed their lab check: half of 16 in HSE06 were 0.12 to 2.3 eV where the measured activation energy is under 0.09, so a high one doesn't show that the real capture is slow."], "members": [{"member": "In_Si–v_Si", "note": "Its own record has further notes. In In_Si–v_Si(-1), In has left its site. In In_Si–v_Si(-2), In has left its site.", "HSE06": 0.0, "DD-r²SCAN": 0.0, "HISS": 0.0}, {"member": "B_Si–In_Si", "note": "Its own record has further notes.", "r²SCAN": 0.05}, {"member": "Ga_Si–In_Si", "note": "Its own record has further notes.", "HSE06": 0.03, "DD-r²SCAN": 0.02, "HISS": 0.01}, {"member": "Au_Si–In_Si", "HSE06": 0.01, "DD-r²SCAN": 0.01, "HISS": 0.0}]}, {"quantity": "the classical barrier to capturing a hole, in eV, where the level is in the gap and the curves give one under 2.5"}]}